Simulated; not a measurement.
{"material": "amorphous SiO₂/largely crystalline HfO₂ with an oxide layer of 50% Dy and 50% Ta", "family": "dipole layers between amorphous silica and largely crystalline hafnia", "design": {"dopant": "Ta", "codopant": "Dy", "share": 50}, "added_cations_1e14_per_cm2": {"Dy": 3.63, "Ta": 3.63}, "method": "Learned potentials made this structure. NEP89 quenched the two films, and PET-MAD relaxed them, and then, with every mass set to 25 u, melted the middle of the stack at 5000 K, held it at 3200 K for 4.5 ps, cooled it to 1400 K in 9 ps and then to 100 K, and relaxed it. r²SCAN in our DFT code at 500 eV (PAW, Γ point, dipole correction) then relaxed it for up to 12 steps, towards 0.12 eV/Å. Atoms tagged 0 stayed where the potentials put them, and those tagged 2 moved as one body. The undoped stacks' and crystalline oxides' values were calculated beforehand in our DFT code, with the same PAW files. A threshold shift is the vacuum step of a blank, which is the same stack with a layer of HfO₂, less this stack's. The learned potential is poor for open 4f shells, so it melted Y in place of Dy, and only the DFT relaxation tells the two apart. There Dy is trivalent, with its 4f electrons held in the core, so their levels are left out of the gap.", "check_against_measurements": "This method missed its check: for six elements, differences between mean shifts were 0.32 V off, where 0.25 was allowed and predicting no change gives 0.44. That supports a large change's direction, and not its size. The other quantities are unchecked. Measured with Dy alone, in other stacks: about −0.25 V from a 1 nm cap, of which an unknown share reached the interface (Van Elshocht et al., Journal of Vacuum Science and Technology B 27, 209, 2009).", "limits": "There is no silicon channel, gate metal or fixed charge, and the layer was put at the interface by hand. The potentials have no explicit long-range electrostatics. PET-MAD's energies favour large dipoles more than r²SCAN's do, so it probably exaggerates differences between layers. The slab's free faces can set its gap. The melt's height is fixed by an assumed volume for each oxide, which the added thickness mostly repeats.", "note": "This is one small glass. Its step scatters from glass to glass by 0.6 to 1.2 V, depending on the layer, so only the mean of many is a prediction. A state's shares are as our DFT code divides it among the atoms, and another division would give other shares.", "caution": "Some of these results are doubtful; see the notes after them.", "zero_of_the_shifts": "The blank only adds HfO₂ to HfO₂, which should shift nothing, yet its vacuum step lies 0.26 ± 0.05 V from that of the stack with no layer, for an unknown cause. So the zero of these shifts is unsure by about that much, and those from the blank were mostly more negative than the measured ones. This layer's mean shift is negative from the blank and positive from the stack with no layer, so the calculation doesn't show which way it moves a threshold.", "threshold_shift_of_all_cells_V": {"mean": -0.116, "standard_error": 0.074, "cells": 128, "mean_from_the_stack_with_no_layer": 0.149}, "r2SCAN": {"vacuum_step_hafnia_less_silica_eV": -0.821, "slab_gap_eV": 4.182, "highest_filled_state_shares": {"Si": 0.02, "O": 0.96, "Hf": 0.01, "Ta": 0.01, "Dy": 0.0}, "lowest_empty_state_shares": {"Si": 0.07, "O": 0.35, "Hf": 0.0, "Ta": 0.57, "Dy": 0.01}, "threshold_shift_V": -0.598, "largest_force_left_eV_per_angstrom": 0.083, "dopants": {"Dy": {"effective_coordination_number": 5.3, "oxygen_bond_angstrom": 2.252, "share_of_its_oxygens_on_Si": 0.35, "share_of_its_oxygens_on_Hf": 0.45}, "Ta": {"effective_coordination_number": 4.41, "oxygen_bond_angstrom": 1.904, "share_of_its_oxygens_on_Si": 0.47, "share_of_its_oxygens_on_Hf": 0.26}}, "Si_O_Si_bridges": 39, "oxygens_on_one_Si": 17, "O_O_bonds": 0}, "structure_from_the_learned_potentials": {"cell_angstrom": [10.5, 10.5, 29.0], "elements": "Si O O Si Si Si Si O O Si Si O Si O O O O O O Si O O Si O O O O Si O Si O Si O O O O O O Si O O O Si O Si O Si Si O Si O Si Si O O Si O O O O O O O Si O Si O O O O O O O O O Hf Hf Hf O O O Hf O Hf O Hf O Hf Hf Hf O O O Hf O O Hf Hf O O Hf Hf O O O Hf O O Hf O O Hf O O O O O Hf Hf O O Hf O O Hf O O Hf Hf O O O O O O O O O O O Hf O O O O Ta O O Ta O Ta O O O Dy O O Dy O O O Dy O Ta O O Dy O", "tags": "000110000011010101110110011001011111011101001111100011011110010010101010121212222212222122112112112121211122111211212122112212222111211211211122111111111111111111111111", "positions_angstrom": [[0.76, 0.581, 5.7], [4.452, 4.374, 7.866], [8.65, 3.185, 6.589], [5.458, 7.558, 11.576], [9.72, 3.461, 10.147], [4.683, 7.5, 6.399], [5.706, 1.906, 5.792], [0.191, 9.733, 6.407], [2.17, 0.05, 5.048], [8.631, 1.666, 6.0], [8.081, 6.932, 10.511], [2.239, 7.64, 10.034], [9.533, 9.768, 7.549], [7.104, 7.497, 16.884], [4.379, 6.017, 5.787], [0.163, 4.366, 11.137], [1.183, 1.844, 6.625], [1.257, 0.197, 10.962], [8.434, 3.0, 11.163], [7.731, 4.244, 12.063], [5.341, 3.475, 5.528], [5.007, 10.138, 9.575], [9.372, 9.091, 13.946], [3.704, 10.429, 7.302], [3.813, 7.754, 7.755], [3.603, 0.66, 11.844], [9.572, 7.422, 10.519], [9.352, 4.511, 7.193], [2.787, 3.875, 5.889], [7.741, 6.951, 15.522], [4.206, 8.718, 5.409], [1.22, 3.913, 12.322], [10.243, 9.984, 8.974], [8.459, 4.368, 13.462], [6.154, 3.936, 12.204], [4.096, 3.584, 13.742], [7.197, 1.58, 5.25], [8.0, 5.414, 11.023], [3.595, 3.442, 8.966], [8.012, 9.763, 13.405], [8.646, 0.603, 7.242], [4.917, 7.208, 10.05], [1.56, 3.396, 6.837], [2.054, 3.38, 8.382], [3.592, 7.598, 9.313], [1.978, 2.609, 11.752], [1.038, 0.358, 15.044], [2.068, 1.034, 12.082], [7.045, 7.72, 11.502], [7.62, 7.162, 7.548], [9.89, 1.242, 5.007], [4.726, 0.668, 8.333], [4.893, 10.443, 11.244], [0.132, 6.216, 13.663], [8.622, 8.436, 7.545], [10.347, 0.507, 10.218], [7.304, 6.89, 9.077], [3.975, 1.875, 9.155], [8.449, 5.522, 15.733], [9.582, 4.357, 8.789], [0.354, 4.46, 6.558], [9.166, 0.371, 11.26], [4.675, 0.869, 5.073], [4.265, 4.461, 6.242], [10.349, 2.054, 9.679], [3.661, 10.243, 5.677], [3.905, 4.144, 10.38], [8.454, 5.859, 6.964], [0.872, 1.425, 16.251], [5.608, 1.663, 7.41], [4.832, 6.365, 12.455], [6.298, 7.531, 6.661], [1.62, 3.373, 18.437], [6.579, 1.518, 23.991], [7.151, 6.18, 19.223], [5.141, 1.517, 22.465], [6.178, 1.644, 18.766], [10.396, 5.012, 22.461], [6.253, 10.266, 22.178], [9.024, 5.011, 23.929], [3.727, 6.772, 21.986], [10.391, 1.516, 22.462], [7.643, 1.421, 20.215], [5.138, 8.518, 22.471], [3.725, 10.27, 21.983], [7.726, 10.265, 23.563], [8.985, 3.257, 21.978], [3.464, 6.834, 19.805], [7.729, 6.764, 23.563], [7.729, 3.262, 23.561], [7.594, 1.833, 14.385], [0.506, 3.535, 13.715], [3.768, 8.522, 23.943], [0.844, 5.307, 18.262], [4.754, 5.072, 20.278], [8.979, 6.767, 21.978], [3.534, 10.316, 19.911], [8.795, 10.297, 19.806], [1.327, 8.517, 23.99], [9.885, 4.939, 20.004], [2.476, 6.767, 23.568], [8.9, 3.062, 19.837], [6.262, 3.265, 22.17], [10.233, 1.478, 20.29], [3.464, 6.415, 15.08], [3.212, 3.35, 19.877], [1.012, 3.264, 22.17], [6.584, 5.013, 23.991], [0.879, 1.493, 18.335], [2.334, 1.466, 19.903], [5.536, 4.856, 16.429], [2.478, 3.264, 23.564], [7.483, 10.488, 18.134], [2.323, 8.589, 20.102], [1.005, 6.766, 22.177], [4.829, 8.524, 20.278], [1.003, 10.268, 22.177], [8.795, 6.888, 19.889], [2.474, 10.268, 23.567], [9.02, 8.516, 23.933], [6.71, 2.143, 16.895], [7.836, 0.999, 12.557], [3.769, 1.517, 23.939], [3.734, 3.263, 21.982], [5.802, 4.903, 18.475], [6.254, 6.767, 22.18], [1.332, 5.014, 23.99], [10.39, 8.517, 22.463], [5.145, 5.014, 22.466], [10.045, 6.998, 18.312], [7.724, 8.619, 20.004], [10.211, 8.583, 20.344], [8.975, 10.267, 21.976], [2.238, 5.191, 19.965], [2.284, 10.194, 18.064], [6.58, 8.516, 23.993], [1.52, 0.832, 13.58], [4.787, 0.002, 18.26], [1.327, 1.52, 23.992], [4.87, 1.425, 20.401], [0.898, 8.568, 18.678], [4.33, 1.138, 15.67], [3.773, 5.015, 23.935], [9.019, 1.511, 23.936], [7.128, 3.541, 19.111], [4.254, 4.574, 12.241], [4.683, 6.707, 18.106], [8.881, 7.94, 14.96], [4.943, 6.685, 15.937], [6.36, 6.819, 14.62], [9.997, 4.918, 14.689], [0.456, 4.895, 16.36], [0.054, 8.763, 12.956], [2.062, 6.945, 18.152], [8.544, 1.113, 16.415], [10.166, 10.191, 18.233], [2.133, 9.739, 15.494], [6.198, 8.557, 18.454], [4.731, 8.696, 16.289], [2.296, 5.144, 12.296], [9.514, 2.411, 18.013], [5.725, 2.89, 15.138], [4.586, 3.16, 18.46], [3.68, 10.195, 16.535], [9.982, 10.294, 14.972], [6.144, 0.834, 11.647], [0.761, 7.177, 11.758], [4.829, 8.984, 11.942]]}, "structure_after_r2SCAN": {"cell_angstrom": [10.5, 10.5, 29.0], "elements": "Si O O Si Si Si Si O O Si Si O Si O O O O O O Si O O Si O O O O Si O Si O Si O O O O O O Si O O O Si O Si O Si Si O Si O Si Si O O Si O O O O O O O Si O Si O O O O O O O O O Hf Hf Hf O O O Hf O Hf O Hf O Hf Hf Hf O O O Hf O O Hf Hf O O Hf Hf O O O Hf O O Hf O O Hf O O O O O Hf Hf O O Hf O O Hf O O Hf Hf O O O O O O O O O O O Hf O O O O Ta O O Ta O Ta O O O Dy O O Dy O O O Dy O Ta O O Dy O", "tags": "000110000011010101110110011001011111011101001111100011011110010010101010121212222212222122112112112121211122111211212122112212222111211211211122111111111111111111111111", "positions_angstrom": [[0.76, 0.581, 5.7], [4.452, 4.374, 7.866], [8.65, 3.185, 6.589], [5.502, 7.546, 11.554], [9.741, 3.414, 10.098], [4.683, 7.5, 6.399], [5.706, 1.906, 5.792], [0.191, 9.733, 6.407], [2.17, 0.05, 5.048], [8.631, 1.666, 6.0], [7.993, 6.801, 10.484], [2.215, 7.612, 9.989], [9.533, 9.768, 7.549], [7.265, 7.441, 16.698], [4.379, 6.017, 5.787], [0.196, 4.312, 11.078], [1.183, 1.844, 6.625], [1.552, 0.226, 10.672], [8.44, 2.985, 11.086], [7.712, 4.175, 12.056], [5.341, 3.475, 5.528], [5.05, 10.113, 9.531], [9.503, 9.044, 13.792], [3.704, 10.429, 7.302], [3.813, 7.754, 7.755], [3.822, 0.744, 11.794], [9.531, 7.089, 10.489], [9.352, 4.511, 7.193], [2.787, 3.875, 5.889], [7.935, 6.893, 15.362], [4.206, 8.718, 5.409], [1.298, 3.856, 12.213], [10.194, 9.95, 9.005], [8.645, 4.457, 13.294], [6.204, 3.729, 12.484], [3.995, 3.522, 13.695], [7.197, 1.58, 5.25], [7.58, 5.325, 10.964], [3.61, 3.432, 8.962], [8.106, 9.702, 13.318], [8.646, 0.603, 7.242], [4.903, 7.225, 10.046], [1.56, 3.396, 6.837], [2.054, 3.38, 8.382], [3.583, 7.584, 9.301], [2.086, 2.607, 11.571], [1.201, 0.312, 14.817], [2.255, 1.036, 11.89], [7.082, 7.767, 11.434], [7.62, 7.162, 7.548], [9.89, 1.242, 5.007], [4.726, 0.668, 8.333], [5.036, 10.404, 11.191], [0.371, 6.18, 13.651], [8.622, 8.436, 7.545], [10.535, 0.519, 10.164], [7.246, 6.865, 9.044], [3.959, 1.86, 9.14], [8.631, 5.467, 15.633], [9.582, 4.357, 8.789], [0.354, 4.46, 6.558], [9.597, 0.493, 11.442], [4.675, 0.869, 5.073], [4.265, 4.461, 6.242], [10.372, 2.032, 9.563], [3.661, 10.243, 5.677], [4.031, 4.108, 10.366], [8.454, 5.859, 6.964], [1.09, 1.392, 16.011], [5.608, 1.663, 7.41], [4.955, 6.294, 12.388], [6.298, 7.531, 6.661], [1.765, 3.325, 18.228], [6.708, 1.479, 23.718], [7.284, 6.117, 19.012], [5.27, 1.478, 22.192], [6.312, 1.608, 18.503], [10.525, 4.973, 22.188], [6.382, 10.227, 21.905], [9.153, 4.972, 23.656], [3.856, 6.733, 21.713], [10.52, 1.477, 22.189], [7.781, 1.388, 19.949], [5.267, 8.479, 22.198], [3.854, 10.231, 21.71], [7.855, 10.226, 23.29], [9.114, 3.218, 21.705], [3.61, 6.796, 19.544], [7.858, 6.726, 23.29], [7.858, 3.223, 23.288], [7.812, 1.862, 14.209], [0.617, 3.44, 13.599], [3.896, 8.483, 23.67], [1.004, 5.269, 18.097], [4.894, 5.026, 20.008], [9.108, 6.728, 21.705], [3.664, 10.268, 19.642], [8.938, 10.257, 19.542], [1.456, 8.478, 23.717], [10.034, 4.899, 19.766], [2.605, 6.728, 23.294], [9.033, 3.024, 19.567], [6.391, 3.226, 21.897], [10.365, 1.443, 20.016], [3.681, 6.329, 14.789], [3.361, 3.293, 19.621], [1.141, 3.225, 21.897], [6.714, 4.974, 23.718], [1.039, 1.452, 18.083], [2.468, 1.405, 19.648], [5.707, 4.804, 16.164], [2.607, 3.225, 23.291], [7.615, 10.453, 17.882], [2.454, 8.552, 19.836], [1.134, 6.727, 21.904], [4.961, 8.479, 20.009], [1.132, 10.229, 21.904], [8.927, 6.85, 19.62], [2.603, 10.229, 23.294], [9.148, 8.478, 23.66], [6.828, 2.099, 16.633], [8.009, 0.944, 12.473], [3.898, 1.478, 23.666], [3.863, 3.224, 21.709], [5.949, 4.857, 18.22], [6.383, 6.728, 21.906], [1.461, 4.975, 23.717], [10.519, 8.478, 22.19], [5.274, 4.975, 22.193], [10.196, 6.952, 18.06], [7.863, 8.581, 19.73], [10.35, 8.558, 20.067], [9.104, 10.228, 21.703], [2.387, 5.151, 19.743], [2.434, 10.145, 17.793], [6.708, 8.477, 23.72], [1.635, 0.781, 13.341], [4.925, -0.045, 17.986], [1.456, 1.481, 23.719], [4.993, 1.395, 20.124], [1.037, 8.525, 18.404], [4.502, 1.065, 15.372], [3.902, 4.976, 23.662], [9.148, 1.472, 23.663], [7.271, 3.492, 18.827], [4.273, 4.534, 12.242], [4.836, 6.661, 17.833], [9.083, 7.89, 14.832], [5.126, 6.639, 15.693], [6.588, 6.776, 14.413], [10.171, 4.858, 14.592], [0.661, 4.802, 16.209], [0.118, 8.691, 12.734], [2.221, 6.899, 17.912], [8.681, 1.071, 16.209], [10.303, 10.16, 17.961], [2.277, 9.666, 15.233], [6.323, 8.547, 18.209], [4.885, 8.649, 16.013], [2.347, 5.114, 12.171], [9.654, 2.374, 17.741], [5.838, 2.869, 14.876], [4.716, 3.123, 18.187], [3.837, 10.149, 16.258], [10.143, 10.26, 14.768], [6.365, 0.709, 11.48], [0.786, 7.03, 11.646], [4.862, 8.971, 11.938]]}, "notes_on_the_results": {"known_limit": "Where our DFT code holds a lanthanide's 4f shell in the core, it uses pslibrary's PAW files with an added f projector. That projector was set by agreement with VASP, so a repeat in VASP isn't wholly independent. "}, "run_times": ["melt and quench of 2 cells with the learned potential PET-MAD, 64 runs (168 atoms): 2,017 to 6,355 s each on 4 vCPUs (AMD EPYC, Intel Xeon).", "r²SCAN relaxation in our DFT code, 128 runs (168 atoms): 111 to 1,017 s each on 16 vCPUs (AMD EPYC, Intel Xeon).", "HSE06 single point in our DFT code, 4 runs (168 atoms): 610 to 1,222 s each on 16 vCPUs (AMD EPYC, Intel Xeon)."]}